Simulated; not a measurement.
{"material": "amorphous Ge₂₂In₁₇Te₆₁", "nominal_atomic_percent": {"Ge": 22.0, "In": 17.0, "Te": 61.0}, "how_its_cells_were_made": "A learned potential (a NEP) cooled 6 melts of about 101 atoms (starting temperature 1200 K) at 0.7 K/ps, under 0.3 GPa, and another, PET-MAD, annealed them. VASP, in r²SCAN+rVV10 without spin, then relaxed each glass's atoms and volume at 0 K. The melts were cooled under a load, which was chosen to bring six trial glasses near their measured densities. So fast a quench leaves more disorder than a real glass has, and the composition may really crystallise or unmix.", "remarks": ["Some of these results are doubtful; see the notes after them."], "cell": "Number 2 of 5. One cell's values scatter about the glass's.", "atoms_in_the_cell": {"Ge": 22, "In": 16, "Te": 60}, "structure": {"method": "A learned potential's quench, last relaxed in r²SCAN+rVV10 by our DFT code.", "cubic_cell_side_angstrom": 14.929, "positions_angstrom": {"Ge": [[4.37, 3.95, 7.82], [7.6, 2.78, 6.94], [8.48, 10.8, 0.85], [13.68, 11.16, 8.25], [2.89, 5.64, 2.0], [2.78, 11.25, 9.72], [2.74, 6.62, 14.59], [11.48, 0.71, 1.18], [8.62, 3.04, 2.53], [10.83, 11.82, 1.12], [9.85, 0.77, 13.95], [3.06, 1.2, 9.75], [8.48, 13.96, 3.89], [13.82, 2.87, 10.0], [2.82, 7.62, 3.59], [10.36, 13.25, 9.41], [7.01, 5.08, 10.04], [13.98, 6.51, 13.28], [11.53, 10.01, 7.73], [13.12, 0.95, 8.35], [9.88, 2.48, 10.63], [8.43, 11.95, 6.0]], "In": [[10.06, 6.22, 12.25], [3.58, 12.9, 6.32], [1.49, 1.34, 6.31], [6.0, 1.6, 12.53], [8.24, 9.53, 9.46], [1.31, 9.5, 6.7], [6.66, 7.15, 2.28], [13.36, 14.27, 12.7], [1.35, 3.19, 13.29], [4.84, 10.3, 13.46], [13.68, 9.34, 2.83], [10.92, 7.49, 4.45], [6.8, 6.53, 6.27], [5.81, 13.14, 0.6], [14.55, 5.4, 4.46], [2.46, 13.98, 13.42]], "Te": [[1.56, 9.82, 2.91], [4.91, 6.36, 8.68], [5.71, 14.68, 5.96], [8.82, 8.28, 0.84], [13.23, 10.85, 0.33], [4.43, 14.4, 11.47], [7.38, 11.71, 13.51], [1.74, 6.81, 5.85], [11.18, 13.67, 3.02], [12.16, 2.0, 12.1], [7.69, 7.47, 11.33], [5.29, 4.66, 1.97], [5.5, 1.02, 0.54], [4.17, 9.3, 11.01], [6.97, 11.74, 2.81], [5.79, 2.19, 9.12], [8.32, 9.15, 6.69], [5.11, 7.77, 14.67], [3.96, 10.33, 7.32], [8.32, 0.37, 11.58], [11.34, 2.86, 2.79], [14.25, 4.38, 14.77], [0.74, 1.32, 11.29], [12.89, 4.46, 6.43], [0.46, 12.33, 12.49], [6.2, 11.46, 9.84], [3.33, 11.89, 0.26], [6.21, 4.36, 13.05], [2.58, 1.33, 0.16], [10.91, 12.55, 6.84], [8.94, 4.15, 13.84], [11.57, 5.31, 10.05], [8.26, 0.37, 1.33], [11.18, 10.22, 3.86], [13.7, 0.95, 5.76], [14.07, 0.26, 0.67], [3.05, 5.19, 12.39], [0.53, 9.62, 9.51], [12.39, 7.24, 6.82], [9.45, 1.98, 4.9], [8.67, 5.85, 4.0], [8.83, 5.01, 7.83], [1.79, 3.64, 7.93], [11.83, 7.84, 13.71], [5.21, 8.41, 4.38], [0.83, 8.31, 13.99], [3.5, 1.04, 4.27], [1.87, 14.19, 8.23], [12.94, 6.64, 2.5], [2.65, 13.38, 3.69], [1.44, 3.78, 3.05], [14.68, 12.77, 1.85], [10.84, 13.14, 13.58], [13.13, 13.43, 9.65], [10.48, 1.11, 8.35], [14.22, 5.92, 10.74], [10.78, 10.33, 10.28], [14.73, 11.68, 5.93], [5.48, 3.87, 5.46], [7.46, 13.4, 8.08]]}}, "density": {"method": "The volume that VASP's r²SCAN+rVV10 gave after the learned potential's quench.", "known_error": "It was about 4% under the measured density in 32 chalcogenide glasses and films.", "g_per_cm3": 5.53}, "thermal_conductivity": {"method": "Calculated by the harmonic theory of Allen and Feldman, in r²SCAN+rVV10 without spin, by our plane-wave PAW DFT code. That relaxed the cell's atoms again at its volume, to 0.003 eV/Å, and found its force constants by perturbation theory, at 300 eV and Γ. They were interpolated to 4×4×4 wavevectors, with the long-ranged forces of the Born charges. A mode's diffusivity sums its couplings to the others by the heat flux, and we gave that sum's delta function a Gaussian's standard deviation of 0.31 meV, which is four spacings of the lower half of the modes. The modes have Bose–Einstein statistics, and the structure is frozen at every temperature. Anharmonicity, the long free paths of sound waves, any electrons' heat and a film's interfaces are left out.", "known_error": "It usually reads low, and it failed its check on changes. For about 35 chalcogenide glasses and films at room temperature, it gave a median of about 0.75 of the measured value, and 0.6 to 1.15 for eight in ten. Most bulk selenides read about 0.7, as did Ge₂Sb₂Te₅, the best-measured film, while one laboratory's films and two Te-rich glasses mostly read high. It followed the changes among bulk Ge–Ga–Se glasses, but among like tellurides it did worse than assuming none. Other temperatures are unchecked, and many such glasses soften or crystallise below 600 K.", "at_300_k_w_per_m_k": 0.14, "along_x_y_and_z_at_300_k_w_per_m_k": [0.164, 0.126, 0.131], "by_temperature_w_per_m_k": {"100 K": 0.131, "150 K": 0.137, "200 K": 0.139, "250 K": 0.14, "300 K": 0.14, "400 K": 0.141, "500 K": 0.141, "600 K": 0.141}}, "dielectric_response": {"method": "Perturbation theory in r²SCAN+rVV10 by our DFT code, on one shifted k-point, with the ions' part from the harmonic modes at Γ. One soft mode can dominate that part in a cell.", "known_error": "These weren't checked against measurements, and defect levels in a quenched cell's gap can inflate them. In 99 chalcogenide cells the electronic constant was a median 6% above that of a method in VASP, and the static one 9%. In this cell, the program warned that the k-points may be too few for this response.", "electronic_dielectric_constant": 15.3, "static_dielectric_constant": 34.2, "mean_born_charges_e": {"Ge": 2.21, "In": 2.96, "Te": -1.6}}, "notes_on_the_results": {"remarks": ["1 of the 6 melts ended with crystallites or stacked layers, and is left out."]}, "run_times": ["r²SCAN+rVV10 relaxation, perturbation theory with a field and Allen–Feldman sums in our DFT code (98 atoms): 1,157 s on 16 vCPUs (AMD EPYC)."]}